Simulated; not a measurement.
{"formula": "CaPu3Br8", "space_group": "R-3m", "property": "band gap", "method": {"name": "HSE06, without phonons or spin–orbit coupling", "program": "dft", "known_error": "We have no test on such magnets, and in our tests on four magnetic dioxides of actinides HSE06 missed the measured gap by 0.3 eV on average."}, "notes": ["HSE06 with spin–orbit coupling isn't set up here for magnets.", "Spin–orbit coupling, which is left out, splits a partly filled f shell, and may change this gap markedly.", "The remaining notes are on the crystal's structure and ground state.", "A partly filled 5f shell has several states in r²SCAN, and a calculation can end in one that is up to 0.1 eV per atom above the lowest, with another gap and another ranking of the magnetic orders. In our tests, r²SCAN's volumes for metals with moments on plutonium ran from 6% too small to 10% too large. In our tests, r²SCAN put plutonium's dihalides, Pu₂Cl₅ and Pu₂Br₅ 50 to 150 meV per atom below mixtures of the metal and the trihalide. That is doubtful, since a study of the phase diagram of Pu and PuCl₃ found no lower chloride (Los Alamos report LADC-5728).", "The ground state's moments on plutonium are the spins alone, without the orbital moments that spin–orbit coupling brings. The real moments on plutonium, and their order, may be quite different, and in many such metals they vanish.", "DFT can miss strong correlation in the 5f bands of plutonium, so the real states at the Fermi level may be quite different.", "Without a U, r²SCAN+rVV10 can turn an insulating oxide or halide with moments into a metal.", "r²SCAN+rVV10 can give a metal moments that are too large, or that the real one lacks, and can choose the wrong order."], "caution": "The crystal's structure or ground state is in some doubt; see the notes after the results.", "values": {"band_gap_eV": 0.87, "gap_type": "direct", "valence_top_at": "Γ", "conduction_bottom_at": "Γ", "least_direct_gap_eV": 0.87, "band_gap_with_spin_orbit_eV": null}, "structure": {"cell": {"a": 8.686, "c": 18.488}, "sites": [["Ca", "3a", 0, 0, 0], ["Pu", "9e", 0.5, 0, 0], ["Br", "6c", 0, 0, 0.2461], ["Br", "18h", 0.1611, 0.8389, 0.0858]], "relaxed_in": "r²SCAN+rVV10", "starting_structure": "a calculated one from the Alexandria database"}, "ground_state": {"method": "r²SCAN+rVV10", "program": "dft", "energy_above_hull_meV_per_atom": 44, "band_gap_eV": 0.0, "band_gap_with_spin_orbit_eV": 0.0, "magnetic_order": "ferromagnetic", "kind_of_order_is_decided_in_this_method": false}, "notes_on_the_results": {"notes": ["Both edges belong to the majority spin.", "The structure was relaxed as a metal's, since r²SCAN+rVV10 leaves it no gap.", "The remaining notes are on the crystal's structure and ground state.", "The magnetic order is undecided, since the lowest states are too close to rank with confidence."]}, "run_times": {"this_property": ["HSE06 single point with band energies, 2 runs (12 atoms, 50 k-points, spin-polarised): 8.8 min (bands at 3 k-points) and 14 min (bands at 4 k-points) on 16 vCPUs (Intel Xeon).", "HSE06 single point with band energies (12 atoms, 50 k-points, bands at 4 k-points, spin-polarised): 9.3 min on 32 vCPUs (Intel Xeon).", "PBEsol+U single point, 2 runs (12 atoms, 9 k-points, spin-polarised): 11 to 17 s each on 4 vCPUs (Intel Xeon).", "PBEsol+U search for the lowest filling of the orbitals (12 atoms, 9 k-points, spin-polarised, light settings): 36 s on 4 vCPUs (Intel Xeon).", "Together these used 11 vCPU-hours."]}}